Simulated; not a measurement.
{"formula": "Sc3Ru", "space_group": "Immm", "property": "plasma frequency and Fermi velocity", "method": {"name": "r²SCAN", "program": "The DFT code and BoltzTraP2 26.3.1", "known_error": "In our tests on 28 metals, its plasma frequencies missed the measured ones by 13% in the median and were mostly too high, most of all in the magnets Fe and FeSn, at 1.7 and 2.6 times the measured."}, "notes": ["BoltzTraP2 interpolated the bands from 1173 irreducible k-points. The sums over the Fermi surface are at 300 K, without spin–orbit coupling. The plasma frequency is Drude's, unscreened. All electrons are taken to have one mean free path λ, which isn't calculated. Correlations that make electrons heavier are left out."], "caution": "The crystal's structure or ground state is in some doubt; see the notes after the results.", "values": {"plasma_frequency_eV": 3.52, "rms_fermi_velocity_1e5_m_per_s": 3.39, "resistivity_times_mean_free_path_1e-16_ohm_m2": 13.9, "lowest_plasma_frequency_eV": 2.83, "highest_plasma_frequency_eV": 3.95, "resistivity_times_mean_free_path_along_best_axis_1e-16_ohm_m2": 10.5, "resistivity_times_mean_free_path_along_worst_axis_1e-16_ohm_m2": 21.7}, "structure": {"cell": {"a": 3.337, "b": 4.889, "c": 9.985}, "sites": [["Sc", "2a", 0, 0, 0], ["Sc", "4j", 0.5, 0, 0.2973], ["Ru", "2c", 0.5, 0.5, 0]], "relaxed_in": "r²SCAN", "starting_structure": "a calculated one from the Alexandria database"}, "ground_state": {"method": "r²SCAN", "program": "dft", "energy_above_hull_meV_per_atom": 34, "magnetic_order": "none"}, "notes_on_the_results": {"notes": ["The plasma frequency is 3.95 eV along b, 3.68 along a and 2.83 along c, with a root mean square of 3.52. On their own k-mesh, these sums have 0.84 states per eV and atom at the Fermi level.", "The resistivity times λ is 10.5 × 10⁻¹⁶ Ω m² along b, 13.5 along a and 21.7 along c, with a harmonic mean of 13.9.", "The remaining notes are on the crystal's structure and ground state.", "Another structure of this formula, one built by analogy with a form of Lu₃Ru, in space group Pnma, lies 22 meV per atom below the crystal."]}, "run_times": {"this_property": ["r²SCAN single point with band energies, 4 runs (4 atoms, 540 k-points): from 12 s (bands at 159 k-points) to 18 s (bands at 320 k-points) on 4 vCPUs (Intel Xeon), summing to 61 s.", "r²SCAN single point with band energies (4 atoms, 540 k-points, bands at 1,173 k-points): 9 s on 16 vCPUs (Intel Xeon).", "BoltzTraP2, band interpolation and Boltzmann transport, 3 runs (4 atoms, 4 bands): from 4 s (159 irreducible k-points) to 9 s (1,173 irreducible k-points) on 4 vCPUs (AMD EPYC), summing to 17 s.", "Together these used 7.6 vCPU-minutes."]}}